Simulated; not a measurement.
{"material": "amorphous As₃₁Te₅₀Se₁₉", "nominal_atomic_percent": {"As": 31.0, "Se": 19.0, "Te": 50.0}, "how_its_cells_were_made": "A learned potential (a NEP) cooled 6 melts of about 100 atoms (starting temperature 1200 K) at 0.7 K/ps, under 0.3 GPa, and another, PET-MAD, annealed them. VASP, in r²SCAN+rVV10 without spin, then relaxed each glass's atoms and volume at 0 K. The melts were cooled under a load, which was chosen to bring six trial glasses near their measured densities. So fast a quench leaves more disorder than a real glass has, and the composition may really crystallise or unmix.", "cell": "Number 2 of 6. One cell's values scatter about the glass's.", "atoms_in_the_cell": {"As": 32, "Se": 19, "Te": 51}, "structure": {"method": "A learned potential's quench, last relaxed in r²SCAN+rVV10 by our DFT code.", "cubic_cell_side_angstrom": 14.947, "positions_angstrom": {"As": [[10.12, 1.29, 13.36], [0.65, 3.91, 12.71], [2.14, 5.64, 5.49], [4.02, 11.46, 5.95], [5.77, 12.56, 10.37], [14.66, 7.88, 0.6], [7.76, 11.89, 3.47], [14.76, 6.51, 8.47], [10.99, 5.07, 4.07], [11.44, 2.31, 5.81], [13.84, 7.59, 5.11], [0.86, 11.7, 7.42], [12.49, 3.69, 14.45], [3.93, 13.79, 6.89], [8.57, 9.55, 8.74], [9.37, 1.77, 9.89], [12.22, 0.56, 7.43], [2.88, 3.7, 4.08], [1.32, 10.79, 14.42], [1.77, 13.52, 3.58], [9.33, 12.68, 12.14], [3.24, 13.69, 12.66], [8.88, 6.29, 3.43], [3.06, 2.44, 7.27], [5.32, 7.79, 8.78], [14.14, 9.51, 2.42], [6.49, 3.98, 8.4], [11.84, 1.78, 9.53], [10.56, 13.14, 9.99], [6.51, 13.71, 0.17], [6.45, 10.11, 6.05], [0.35, 1.43, 9.89]], "Se": [[7.55, 12.22, 5.89], [14.7, 5.31, 5.39], [12.66, 5.97, 2.58], [0.0, 3.78, 10.42], [0.31, 11.47, 1.58], [2.66, 10.12, 7.39], [2.16, 13.46, 8.43], [7.54, 7.56, 9.71], [3.1, 0.01, 4.97], [0.8, 8.72, 4.02], [3.96, 11.59, 11.69], [14.29, 2.19, 13.79], [6.12, 9.55, 3.68], [10.93, 3.47, 12.64], [3.15, 11.58, 3.75], [14.35, 9.43, 13.75], [2.69, 4.77, 7.68], [14.15, 8.51, 7.34], [12.17, 14.77, 10.88]], "Te": [[2.2, 2.0, 0.67], [4.57, 5.96, 10.53], [4.42, 7.77, 4.61], [11.19, 6.38, 6.46], [1.46, 9.38, 10.7], [6.54, 14.44, 12.06], [2.9, 2.53, 12.73], [6.76, 3.99, 12.28], [9.76, 8.41, 2.17], [2.9, 6.92, 13.32], [7.43, 11.18, 0.3], [8.94, 14.54, 8.5], [9.31, 8.05, 13.31], [11.27, 6.91, 0.45], [2.33, 7.79, 1.02], [14.71, 11.32, 9.79], [10.48, 6.68, 11.19], [6.22, 2.0, 10.2], [5.06, 9.72, 0.46], [4.81, 4.82, 2.68], [13.43, 2.12, 4.05], [14.71, 1.6, 7.34], [11.33, 1.57, 0.73], [7.18, 6.32, 14.42], [8.66, 8.43, 6.06], [0.73, 13.09, 13.27], [12.13, 12.06, 14.83], [5.32, 8.19, 12.96], [7.67, 10.87, 11.23], [3.89, 13.54, 0.28], [9.61, 1.01, 4.4], [8.9, 4.49, 1.47], [7.82, 3.0, 3.76], [10.39, 12.14, 3.25], [13.34, 14.62, 2.83], [3.04, 1.62, 9.84], [14.39, 7.49, 10.91], [11.23, 10.8, 12.48], [14.43, 13.0, 4.81], [4.87, 2.25, 1.58], [5.61, 2.31, 6.56], [11.22, 11.48, 7.67], [9.09, 3.64, 8.1], [12.46, 5.06, 8.52], [5.97, 6.42, 6.54], [1.0, 3.99, 2.24], [7.65, 2.05, 14.11], [9.94, 13.56, 0.66], [11.04, 9.07, 9.47], [10.94, 10.01, 5.29], [6.74, 14.2, 2.85]]}}, "density": {"method": "The volume that VASP's r²SCAN+rVV10 gave after the learned potential's quench.", "known_error": "It was about 4% under the measured density in 32 chalcogenide glasses and films.", "g_per_cm3": 5.17}, "thermal_conductivity": {"method": "Calculated by the harmonic theory of Allen and Feldman, in r²SCAN+rVV10 without spin, by our plane-wave PAW DFT code. That relaxed the cell's atoms again at its volume, to 0.003 eV/Å, and found its force constants by perturbation theory, at 300 eV and Γ. They were interpolated to 4×4×4 wavevectors, with the long-ranged forces of the Born charges. A mode's diffusivity sums its couplings to the others by the heat flux, and we gave that sum's delta function a Gaussian's standard deviation of 0.3 meV, which is four spacings of the lower half of the modes. The modes have Bose–Einstein statistics, and the structure is frozen at every temperature. Anharmonicity, the long free paths of sound waves, any electrons' heat and a film's interfaces are left out.", "known_error": "It usually reads low, and it failed its check on changes. For about 35 chalcogenide glasses and films at room temperature, it gave a median of about 0.75 of the measured value, and 0.6 to 1.15 for eight in ten. Most bulk selenides read about 0.7, as did Ge₂Sb₂Te₅, the best-measured film, while one laboratory's films and two Te-rich glasses mostly read high. It followed the changes among bulk Ge–Ga–Se glasses, but among like tellurides it did worse than assuming none. Other temperatures are unchecked, and many such glasses soften or crystallise below 600 K.", "at_300_k_w_per_m_k": 0.123, "along_x_y_and_z_at_300_k_w_per_m_k": [0.121, 0.117, 0.131], "by_temperature_w_per_m_k": {"100 K": 0.116, "150 K": 0.12, "200 K": 0.122, "250 K": 0.123, "300 K": 0.123, "400 K": 0.123, "500 K": 0.124, "600 K": 0.124}}, "dielectric_response": {"method": "Perturbation theory in r²SCAN+rVV10 by our DFT code, on one shifted k-point, with the ions' part from the harmonic modes at Γ. One soft mode can dominate that part in a cell.", "known_error": "These weren't checked against measurements, and defect levels in a quenched cell's gap can inflate them. In 99 chalcogenide cells the electronic constant was a median 6% above that of a method in VASP, and the static one 9%. In this cell, the program warned that the k-points may be too few for this response.", "electronic_dielectric_constant": 15.2, "static_dielectric_constant": 27.8, "mean_born_charges_e": {"As": 1.2, "Se": -1.41, "Te": -0.23}}, "run_times": ["r²SCAN+rVV10 relaxation, perturbation theory with a field and Allen–Feldman sums in our DFT code (102 atoms): 3,741 s on 16 vCPUs (AMD EPYC)."]}